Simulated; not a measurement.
{"formula": "WMoMn4", "space_group": "F-43m", "property": "magnetocrystalline anisotropy and orbital moments", "method": {"name": "r²SCAN with spin–orbit coupling, in the projected form, by second variation, summed by tetrahedra, without the spins' canting", "program": "dft", "known_error": "On 20 ferromagnetic metals in our tests, given their measured structures and orders, it had the measured easy direction for 16 and the anisotropy constant within a factor of two for 10, but another order can reverse its sign. r²SCAN has no unique form for spins that can tilt. On 60 random magnets with small cells, in the DFT code but with smearing, older PAW data and coarser k-meshes, the spin–orbit part in its multicollinear form, which we trust less, differed from the projected form's by a median of 21%, and had the other sign for 6."}, "notes": ["With so heavy an element, second variation can be a third off a self-consistent result.", "The anisotropy is for 0 K, and includes the dipolar energy. We haven't tested the orbital moments against measurements.", "The remaining notes are on the crystal's structure and ground state.", "r²SCAN can give a metal moments that are too large, or that the real one lacks, and can choose the wrong order."], "caution": "The crystal's structure or ground state is in some doubt; see the notes after the results.", "values": {"anisotropy_constant_MJ_per_m3": 3.48, "anisotropy_energy_meV_per_magnetic_atom": 0.44, "easy_axis": "a", "hard_axis": "c", "direction_is_clear_of_the_k_point_error": true, "orbital_moments_μB": {"spins along a": {"Mn": 0.021}, "spins along b": {"Mn": 0.013}}}, "structure": {"cell": {"a": 6.876}, "sites": [["W", "4a", 0, 0, 0], ["Mo", "4c", 0.25, 0.25, 0.25], ["Mn", "16e", 0.6251, 0.6251, 0.6251]], "relaxed_in": "r²SCAN", "starting_structure": "a calculated one from the Alexandria database"}, "ground_state": {"method": "r²SCAN", "program": "dft", "energy_above_hull_meV_per_atom": 144, "magnetic_order": "antiferromagnetic"}, "notes_on_the_results": {"notes": ["In the calculated order, spins are opposed in 2/3 of the Mn–Mn pairs at 2.43 Å. The real crystal's pattern can be another.", "Spin–orbit coupling is added to the collinear state by second variation. In r²SCAN the spin moments within atomic spheres are Mn ±2.84 μB.", "The easiest direction is a. Spins along b cost 0.44 meV per magnetic atom more, and along c, the hardest, 1.46. The barrier between the first two is K = 3.48 MJ/m³, to within about 0.08 from the k-points and how they are summed. The order has less symmetry than the crystal, and this is for the domain whose spins are reversed by the shortest step along [011] and kept by that along [110].", "In meV per magnetic atom, the energy along b less that along a is made of +0.46 from spin–orbit coupling in second variation with smearing, −0.02 from removing the smearing and +0.00 from the dipolar fields between the atoms (without a sample's shape). Half the change in each element's spin–orbit energy is W +0.66, Mo −0.15, Mn +0.02. That splits what two elements cause together equally between them, and would add up to the first part if second order were exact.", "Orbital moments are means over a site's atoms, projected on orthogonalised (Löwdin) atomic orbitals, in second variation, and positive where parallel to the atom's spin.", "The dipolar part is summed over the spin density of the run without spin–orbit coupling. It leaves out each atom's field on itself, taking an atom to be all the points that lie nearest to it.", "In its projected form, r²SCAN sees the spin density only along the direction that is being tested, so a tilt of the spins away from that direction has no exchange field. Symmetry lets the spins cant when they lie along some of these directions. The projected form leaves out the energy of that canting, which can exceed the whole anisotropy, and reverse its sign.", "The finest k-mesh has 2,048 points. The directions' energies are summed on it by tetrahedra, which have no smearing but converge more slowly with the k-mesh. The density, the spin and orbital moments and the elements' shares have a Gaussian smearing of 0.1 eV. The PAW data and the cutoff, of 528 eV, are the defaults of the DFT code.", "The remaining notes are on the crystal's structure and ground state.", "In its magnetic order, a distortion strains the crystal by up to 0.5% and shifts atoms by up to 0.06 Å, which is averaged out in the structure that is given."]}, "run_times": {"this_property": ["r²SCAN single point (12 atoms, 256 k-points, spin-polarised): 34 s on 8 vCPUs (Intel Xeon).", "NumPy and SciPy, dipolar sum over the spin density: 5 s on 8 vCPUs (Intel Xeon).", "r²SCAN single point with force-theorem magnetic anisotropy, continued from the converged state (12 atoms, 256 k-points, 2,048-point k-mesh for the non-self-consistent bands, spin-polarised): 6.2 min on 8 vCPUs (Intel Xeon).", "Together these used 55 vCPU-minutes."]}}